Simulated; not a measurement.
{"formula": "TlIn5S6", "space_group": "P2_1/m", "property": "infrared spectrum", "method": {"name": "r²SCAN+rVV10, from the harmonic vibrations at Γ and the Born charges, with the response to a field in r²SCAN", "program": "dft", "known_error": "In our tests of r²SCAN on 200 measured infrared and Raman lines of 41 crystals, half of the frequencies were within 1.6% and nine in ten within 7%, soft ones worst, but no intensity was compared with a measurement."}, "notes": ["By symmetry, the optical modes are 24Ag + 12Bg, seen in Raman spectra alone; and 11Au + 22Bu, seen in infrared spectra alone.", "Only a few kinds of bond are examined in naming a mode's motion, so it may also stretch others.", "The lines are at their harmonic, transverse frequencies. Stability away from Γ wasn't calculated. Intensities are areas, averaged over directions and for a mole of the formula as it's written. A relative one has the largest as 100, and is null where symmetry forbids the line. Brackets give the direction of the field that is absorbed. Only the main shares of the kinetic energy are given.", "The values leave out spin–orbit coupling.", "The remaining notes are on the crystal's structure and ground state.", "The gap in r²SCAN+rVV10 is typically 20 to 30% too narrow, by our tests."], "caution": "Some of these results are doubtful; see the notes after them.", "structure": {"cell": {"a": 8.796, "b": 3.924, "c": 17.499, "beta": 95.25}, "sites": [["Tl", "2e", 0.1185, 0.25, 0.2168], ["In", "2e", 0.1982, 0.25, 0.007], ["In", "2e", 0.3892, 0.25, 0.888], ["In", "2e", 0.4665, 0.25, 0.3838], ["In", "2e", 0.7305, 0.25, 0.3126], ["In", "2e", 0.8438, 0.25, 0.5447], ["S", "2e", 0.1938, 0.25, 0.7671], ["S", "2e", 0.3373, 0.25, 0.5071], ["S", "2e", 0.4441, 0.25, 0.1333], ["S", "2e", 0.7028, 0.25, 0.6684], ["S", "2e", 0.9074, 0.25, 0.9244], ["S", "2e", 0.966, 0.25, 0.4119]], "relaxed_in": "r²SCAN+rVV10", "starting_structure": "a calculated one from the Materials Project"}, "values": {"infrared_active_lines": 33, "strongest_line_cm-1": 250, "its_intensity_km_per_mol": 605, "total_intensity_km_per_mol": 5275, "highest_polar_longitudinal_frequency_cm-1": 331, "lines": [{"frequency_cm-1": 21, "symmetry": "Bu (⊥ b)", "relative_intensity": 0, "raman_active": false, "kinetic_energy": "In 80%"}, {"frequency_cm-1": 27, "symmetry": "Ag", "relative_intensity": null, "raman_active": true, "kinetic_energy": "Tl 69%, In 25%"}, {"frequency_cm-1": 29, "symmetry": "Bg", "relative_intensity": null, "raman_active": true, "kinetic_energy": "Tl 88%"}, {"frequency_cm-1": 35, "symmetry": "Bu (⊥ b)", "relative_intensity": 1, "raman_active": false, "kinetic_energy": "Tl 49%, In 38%"}, {"frequency_cm-1": 36, "symmetry": "Au (∥ b)", "relative_intensity": 4, "raman_active": false, "kinetic_energy": "Tl 74%, In 19%"}, {"frequency_cm-1": 37, "symmetry": "Ag", "relative_intensity": null, "raman_active": true, "kinetic_energy": "In 67%, Tl 29%"}, {"frequency_cm-1": 37, "symmetry": "Au (∥ b)", "relative_intensity": 0, "raman_active": false, "kinetic_energy": "In 78%, S 20%"}, {"frequency_cm-1": 43, "symmetry": "Bg", "relative_intensity": null, "raman_active": true, "kinetic_energy": "In 80%, S 18%"}, {"frequency_cm-1": 44, "symmetry": "Bu (⊥ b)", "relative_intensity": 7, "raman_active": false, "kinetic_energy": "In 56%, Tl 31%"}, {"frequency_cm-1": 46, "symmetry": "Ag", "relative_intensity": null, "raman_active": true, "kinetic_energy": "In 58%, Tl 40%"}, {"frequency_cm-1": 53, "symmetry": "Bg", "relative_intensity": null, "raman_active": true, "kinetic_energy": "In 82%"}, {"frequency_cm-1": 54, "symmetry": "Au (∥ b)", "relative_intensity": 0, "raman_active": false, "kinetic_energy": "In 85%"}, {"frequency_cm-1": 57, "symmetry": "Bu (⊥ b)", "relative_intensity": 3, "raman_active": false, "kinetic_energy": "In 66%, S 24%"}, {"frequency_cm-1": 58, "symmetry": "Bg", "relative_intensity": null, "raman_active": true, "kinetic_energy": "In 83%, S 15%"}, {"frequency_cm-1": 61, "symmetry": "Ag", "relative_intensity": null, "raman_active": true, "kinetic_energy": "In 84%"}, {"frequency_cm-1": 67, "symmetry": "Ag", "relative_intensity": null, "raman_active": true, "kinetic_energy": "In 76%"}, {"frequency_cm-1": 67, "symmetry": "Au (∥ b)", "relative_intensity": 0, "raman_active": false, "kinetic_energy": "In 86%"}, {"frequency_cm-1": 69, "symmetry": "Bu (⊥ b)", "relative_intensity": 11, "raman_active": false, "kinetic_energy": "In 67%, Tl 19%"}, {"frequency_cm-1": 69, "symmetry": "Ag", "relative_intensity": null, "raman_active": true, "kinetic_energy": "In 77%"}, {"frequency_cm-1": 72, "symmetry": "Au (∥ b)", "relative_intensity": 0, "raman_active": false, "kinetic_energy": "In 85%"}, {"frequency_cm-1": 74, "symmetry": "Bu (⊥ b)", "relative_intensity": 11, "raman_active": false, "kinetic_energy": "In 55%, Tl 34%"}, {"frequency_cm-1": 74, "symmetry": "Ag", "relative_intensity": null, "raman_active": true, "kinetic_energy": "In 73%, S 21%"}, {"frequency_cm-1": 78, "symmetry": "Bg", "relative_intensity": null, "raman_active": true, "kinetic_energy": "In 88%"}, {"frequency_cm-1": 81, "symmetry": "Ag", "relative_intensity": null, "raman_active": true, "kinetic_energy": "In 57%, Tl 26%, S 17%"}, {"frequency_cm-1": 82, "symmetry": "Bg", "relative_intensity": null, "raman_active": true, "kinetic_energy": "In 87%"}, {"frequency_cm-1": 90, "symmetry": "Ag", "relative_intensity": null, "raman_active": true, "kinetic_energy": "In 67%, S 31%"}, {"frequency_cm-1": 98, "symmetry": "Bu (⊥ b)", "relative_intensity": 18, "raman_active": false, "kinetic_energy": "In 65%, S 29%"}, {"frequency_cm-1": 128, "symmetry": "Bu (⊥ b)", "relative_intensity": 26, "raman_active": false, "kinetic_energy": "In 78%, S 21%"}, {"frequency_cm-1": 134, "symmetry": "Ag", "relative_intensity": null, "raman_active": true, "kinetic_energy": "S 60%, In 37%"}, {"frequency_cm-1": 140, "symmetry": "Bu (⊥ b)", "relative_intensity": 6, "raman_active": false, "kinetic_energy": "S 61%, In 39%"}, {"frequency_cm-1": 148, "symmetry": "Bu (⊥ b)", "relative_intensity": 56, "raman_active": false, "kinetic_energy": "S 68%, In 32%", "motion": "stretches In–S"}, {"frequency_cm-1": 150, "symmetry": "Ag", "relative_intensity": null, "raman_active": true, "kinetic_energy": "In 84%, S 15%"}, {"frequency_cm-1": 158, "symmetry": "Bu (⊥ b)", "relative_intensity": 20, "raman_active": false, "kinetic_energy": "S 51%, In 49%"}, {"frequency_cm-1": 159, "symmetry": "Ag", "relative_intensity": null, "raman_active": true, "kinetic_energy": "S 52%, In 48%"}, {"frequency_cm-1": 173, "symmetry": "Ag", "relative_intensity": null, "raman_active": true, "kinetic_energy": "In 68%, S 32%"}, {"frequency_cm-1": 174, "symmetry": "Bu (⊥ b)", "relative_intensity": 10, "raman_active": false, "kinetic_energy": "In 62%, S 38%"}, {"frequency_cm-1": 174, "symmetry": "Au (∥ b)", "relative_intensity": 65, "raman_active": false, "kinetic_energy": "S 92%", "motion": "stretches In–S"}, {"frequency_cm-1": 181, "symmetry": "Bu (⊥ b)", "relative_intensity": 61, "raman_active": false, "kinetic_energy": "S 69%, In 31%", "motion": "stretches In–S"}, {"frequency_cm-1": 190, "symmetry": "Ag", "relative_intensity": null, "raman_active": true, "kinetic_energy": "S 96%", "motion": "stretches In–S"}, {"frequency_cm-1": 202, "symmetry": "Au (∥ b)", "relative_intensity": 95, "raman_active": false, "kinetic_energy": "S 78%, In 22%", "motion": "stretches In–S"}, {"frequency_cm-1": 203, "symmetry": "Bg", "relative_intensity": null, "raman_active": true, "kinetic_energy": "S 98%", "motion": "stretches In–S"}, {"frequency_cm-1": 212, "symmetry": "Ag", "relative_intensity": null, "raman_active": true, "kinetic_energy": "S 86%", "motion": "stretches In–S"}, {"frequency_cm-1": 212, "symmetry": "Bu (⊥ b)", "relative_intensity": 79, "raman_active": false, "kinetic_energy": "S 85%, In 15%", "motion": "stretches In–S"}, {"frequency_cm-1": 223, "symmetry": "Bu (⊥ b)", "relative_intensity": 34, "raman_active": false, "kinetic_energy": "S 83%, In 17%", "motion": "stretches In–S"}, {"frequency_cm-1": 225, "symmetry": "Ag", "relative_intensity": null, "raman_active": true, "kinetic_energy": "S 77%, In 23%", "motion": "stretches In–S"}, {"frequency_cm-1": 233, "symmetry": "Bg", "relative_intensity": null, "raman_active": true, "kinetic_energy": "S 85%", "motion": "stretches In–S"}, {"frequency_cm-1": 242, "symmetry": "Ag", "relative_intensity": null, "raman_active": true, "kinetic_energy": "S 75%, In 25%", "motion": "stretches In–S"}, {"frequency_cm-1": 242, "symmetry": "Bu (⊥ b)", "relative_intensity": 26, "raman_active": false, "kinetic_energy": "S 84%, In 16%", "motion": "stretches In–S"}, {"frequency_cm-1": 248, "symmetry": "Au (∥ b)", "relative_intensity": 64, "raman_active": false, "kinetic_energy": "S 89%", "motion": "stretches In–S"}, {"frequency_cm-1": 250, "symmetry": "Bu (⊥ b)", "relative_intensity": 100, "raman_active": false, "kinetic_energy": "S 70%, In 30%", "motion": "stretches In–S"}, {"frequency_cm-1": 251, "symmetry": "Bg", "relative_intensity": null, "raman_active": true, "kinetic_energy": "S 91%", "motion": "stretches In–S"}, {"frequency_cm-1": 254, "symmetry": "Ag", "relative_intensity": null, "raman_active": true, "kinetic_energy": "S 84%, In 16%", "motion": "stretches In–S"}, {"frequency_cm-1": 254, "symmetry": "Au (∥ b)", "relative_intensity": 57, "raman_active": false, "kinetic_energy": "S 85%", "motion": "stretches In–S"}, {"frequency_cm-1": 255, "symmetry": "Bg", "relative_intensity": null, "raman_active": true, "kinetic_energy": "S 85%, In 15%", "motion": "stretches In–S"}, {"frequency_cm-1": 259, "symmetry": "Au (∥ b)", "relative_intensity": 21, "raman_active": false, "kinetic_energy": "S 83%, In 17%", "motion": "stretches In–S"}, {"frequency_cm-1": 264, "symmetry": "Ag", "relative_intensity": null, "raman_active": true, "kinetic_energy": "S 85%", "motion": "stretches In–S"}, {"frequency_cm-1": 270, "symmetry": "Ag", "relative_intensity": null, "raman_active": true, "kinetic_energy": "S 82%, In 18%", "motion": "stretches In–S"}, {"frequency_cm-1": 274, "symmetry": "Bu (⊥ b)", "relative_intensity": 26, "raman_active": false, "kinetic_energy": "S 86%", "motion": "stretches In–S"}, {"frequency_cm-1": 275, "symmetry": "Bg", "relative_intensity": null, "raman_active": true, "kinetic_energy": "S 85%, In 15%", "motion": "stretches In–S"}, {"frequency_cm-1": 279, "symmetry": "Au (∥ b)", "relative_intensity": 22, "raman_active": false, "kinetic_energy": "S 84%, In 16%", "motion": "stretches In–S"}, {"frequency_cm-1": 281, "symmetry": "Bu (⊥ b)", "relative_intensity": 19, "raman_active": false, "kinetic_energy": "S 79%, In 21%", "motion": "stretches In–S"}, {"frequency_cm-1": 284, "symmetry": "Bg", "relative_intensity": null, "raman_active": true, "kinetic_energy": "S 87%", "motion": "stretches In–S"}, {"frequency_cm-1": 285, "symmetry": "Ag", "relative_intensity": null, "raman_active": true, "kinetic_energy": "S 76%, In 24%", "motion": "stretches In–S"}, {"frequency_cm-1": 292, "symmetry": "Ag", "relative_intensity": null, "raman_active": true, "kinetic_energy": "S 85%", "motion": "stretches In–S"}, {"frequency_cm-1": 300, "symmetry": "Bu (⊥ b)", "relative_intensity": 12, "raman_active": false, "kinetic_energy": "S 94%", "motion": "stretches In–S"}, {"frequency_cm-1": 302, "symmetry": "Ag", "relative_intensity": null, "raman_active": true, "kinetic_energy": "S 79%, In 21%", "motion": "stretches In–S"}, {"frequency_cm-1": 306, "symmetry": "Bu (⊥ b)", "relative_intensity": 0, "raman_active": false, "kinetic_energy": "S 74%, In 26%", "motion": "stretches In–S"}, {"frequency_cm-1": 325, "symmetry": "Bu (⊥ b)", "relative_intensity": 12, "raman_active": false, "kinetic_energy": "S 82%, In 18%", "motion": "stretches In–S"}, {"frequency_cm-1": 330, "symmetry": "Ag", "relative_intensity": null, "raman_active": true, "kinetic_energy": "S 96%", "motion": "stretches In–S"}]}, "ground_state": {"method": "r²SCAN+rVV10", "program": "dft", "energy_above_hull_meV_per_atom": 0, "magnetic_order": "none"}, "notes_on_the_results": {"notes": ["The second strongest line, at 202 cm⁻¹, is 95% as strong as the strongest, so a small error could make them change places.", "The Born charges, as means over directions and each element's atoms, are 2.26 for Tl, 2.80 for In and −2.71 for S. A line's dipole needn't follow from the mean Born charges, since their principal values run from 1.74 to 4.11 for In and from −3.47 to −2.04 for S."]}, "run_times": {"this_property": ["r²SCAN+rVV10 finite-difference Γ-point phonons with their ground state (24 atoms, 42 k-points): 20 s on one H100 GPU.", "r²SCAN DFPT permittivity and Born charges with their ground state (24 atoms, 42 k-points, further k-points of its own for the field's response): 2.3 min on 16 vCPUs (AMD EPYC).", "Together these used 37 vCPU-minutes and 20 s of an H100."]}}